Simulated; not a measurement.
{"fragment": "H2", "formula": "H2", "covered_by": "(Cp)*, 4 in the cell, or 2.4 a nm²", "abbreviations": {"Cp": "cyclopentadienyl, C5H5"}, "face": "Mo(321)", "about": "Part of a network of reactions for the thermal atomic layer deposition of Mo on itself. The slab was cut from the crystal at rev-vdW-DF2's lattice (a = 3.149 Å), and is 8.2 Å thick, with its lowest 45% of atoms held. It has narrow (110) terraces, between close-packed steps. In rev-vdW-DF2's tests of this slab with Cl, CO and an adatom, a finer k-mesh than the energies' moved an energy of adsorption by up to 0.02 eV (0.9%), a wider cell (where the site was the same) by 0.010 eV (0.5%), and more held layers by 0.007 eV (0.4%), where the percentages are of those energies' mean size.", "method": "Plane-wave PAW DFT in our DFT code. rev-vdW-DF2 made the structures and vibrations, from starts that learned potentials proposed, and r²SCAN+rVV10, optB88-vdW and RPBE are single points on those structures. optB88-vdW is close kin to rev-vdW-DF2, so their agreement shows little. RPBE has no dispersion, so it binds large fragments too weakly, to the slab and to each other. A star marks what is adsorbed. Energies are electronic, with no zero-point energy unless they say so. PET-MAD ran with D3 dispersion. The slab is Mo99, with its lowest 45 atoms held, in a cell of 1.67 nm² by 25 Å, with a dipole correction. Its k-mesh is 2×2 shifted for structures and 2×2 shifted for energies, which are extrapolated from a Gaussian smearing of 0.2 eV. Each energy had a search for lower electronic states. rev-vdW-DF2's also tested for a magnet, and the other methods have spin only where it found one. In a bond or a structure the slab's atoms are marked (s) and the layer's (l), and z is from the slab's highest atom under the layer alone. Atoms count as bonded within 1.22 times the sum of their covalent radii plus 0.1 Å, and hollows of different stacking aren't told apart. Wavenumbers are with the slab held still, so by the reduced mass the stretch of a bond to one of its atoms is too low, by up to about half where that atom is much the lighter. The layer is held still too, so the stretch of a heavy atom's bond to one of its light atoms can be several times too low. The layer's copies are spectators, and whatever the equation names is added to them. Every structure has that same count, which stay whole on the slab but are arranged anew, and its energy is taken against the layer alone, as its own search arranged it, which needn't be the lowest way. What is added can squeeze the spectators into the rest of a small cell, which can cost more than on a wide face at this coverage. Only a metal atom that is added, bare or in a complex, may bond to spectators, and not if one of its ligands is their like. Any other bond to one counts as another species, and so as another step. Whether such a layer would form, or last at a process's temperature, isn't tested here.", "the_layer_alone_in_rev-vdW-DF2": {"copies_by_their_bonds": {"C to 1 Mo; C to 2 Mo (×4)": 2, "C to 1 Mo (×4); C to 2 Mo": 2}}, "known_errors": ["Against 9 binding energies of H, O and small molecules on Ru, Rh and Ir, derived from measurements, the mean absolute error was 0.33 eV (29% of the mean size) in rev-vdW-DF2, 0.49 (43%) in r²SCAN+rVV10, 0.33 (29%) in optB88-vdW and 0.29 (25%) in RPBE. In rev-vdW-DF2, all of them were too strong. RPBE's error is mostly that of NH₃ and two alkanes, which it binds too weakly or not at all. In rev-vdW-DF2, 7 differences between them of over 0.2 eV (0.61 on average) were 25% off, and 100% had the right sign. So rev-vdW-DF2 missed our pass mark (0.2 eV and 25%, with differences under 50% off and 85% right in sign). Trends between faces are barely tested. No measured case had a halogen, a precursor or a large ligand, or was on Mo or a compound.", "That check is of clean faces. Among spectators only two values were checked, water's binding among O on Ru and CO's barrier to burning among O on Rh (with 0.44 of a layer, against the measured 0.5), and the mean absolute error was 0.18 eV (20% of the mean size) in rev-vdW-DF2, 0.33 (37%) in r²SCAN+rVV10, 0.18 (21%) in optB88-vdW and 0.27 (30%) in RPBE. These are too few for a pass.", "A lower arrangement may exist. A fragment that is no step's reactant has seldom had such a start.", "Of 161 random states and tops on covered faces, a search twice as long from another seed found one lower by over 0.1 eV for 29 (18%), by 1.12 eV at most, and only a higher one for 25. It found one for 1 of the 2 that had none.", "In 14 random cases with no spin in the narrower cells, VASP's r²SCAN+rVV10 gave the saddles' heights over their two ends within 0.008 eV of this program's on average (1.0% of their mean size), and 0.04 eV at worst."], "search": "The learned potential PET-MAD relaxed 56 starts, and then 32 changes to the lowest. The starts brought the free molecule down onto the layer or into a hole in it, or took its poses from the clean face, so a lower form may lie behind a barrier. Some were set aside, as it broke up (4 starts). Another learned potential relaxed the lowest again. DFT relaxed 5 of the proposed structures.", "reaction": "H2(g) → H2*", "its_energy_eV": {"covered": {"rev-vdW-DF2": -0.39, "r²SCAN+rVV10": -0.56, "optB88-vdW": -0.41, "RPBE": -0.2, "range": "0.36 eV, 92% of their mean size (0.17 eV without RPBE)", "signs": "agree"}, "clean": {"rev-vdW-DF2": -0.44, "r²SCAN+rVV10": -0.57, "optB88-vdW": -0.41, "RPBE": -0.27}}, "rise_from_the_clean_face_eV": {"rev-vdW-DF2": 0.05, "r²SCAN+rVV10": 0.01, "optB88-vdW": -0.01, "RPBE": 0.07, "range": "0.08 eV, of values near zero (0.06 eV without RPBE)", "signs": "too near zero to tell"}, "entrance": "PET-MAD pressed the molecule through the layer onto the slab and lifted it off in several ways, and DFT relaxed only the highest point of the lowest one or two, with the height of its centre held and springs that keep its bonds from stretching far, which can raise it. A point whose layer then moved by over 0.8 Å is passed over, so the easiest way in may be lower. It lay 5.5 Å from the slab, and at -0.05 eV against the free molecule in rev-vdW-DF2. So no clear barrier over the gas was seen, but the potential may hide one further in. The layer moved by up to 0.4 Å in that relaxation, so a point further in may lie higher.", "in_rev-vdW-DF2": {"bonded": "H to 1 Mo (×2)", "bonded_on_the_clean_face": "H to 1 Mo (×2)", "bonds_to_the_slab_Å": {"H1–Mo(s)": [1.89], "H2–Mo(s)": [1.9]}, "own_bonds_Å": {"H1–H2": 0.9}, "bader_charge_e": -0.23, "bader_charges_e": {"H1": -0.14, "H2": -0.09}, "work_function_eV": {"the_layer_alone": 3.46, "with_it": 3.47}, "wavenumbers_cm-1": "227 328 432 823 1533 2215", "to_the_nearest_spectators_Å": ["H2–H(l) 2.48", "H2–H(l) 2.55", "H1–H(l) 2.69"], "structure_Å": "H1 0.00 0.00 0.79; H2 0.84 -0.20 0.54; Mo(s) 0.08 0.62 -0.99; H(l) 1.59 1.57 2.10; H(l) 0.82 -2.30 1.99; H(l) -2.22 0.39 2.27"}, "notes": ["Some of the clean face's values are from a cell of another width."], "doubts": ["Some of these results are doubtful; see the notes after them."], "notes_on_the_results": {"doubts": ["On PET-MAD 8 of 40 starts of H2* on the clean face broke up, so it may split as it lands. Its state is only the lowest that stayed whole."]}, "run_times": ["a search for a fragment's layers with the learned potential PET-MAD (189 atoms): 6,942 s on 16 vCPUs (AMD EPYC).", "anneals by molecular dynamics, and relaxations with a learned potential, and not DFT (139 atoms): 116 s on one shared H100.", "relaxations with a learned potential, and not DFT, 2 runs (139 to 141 atoms): 2 s each on one shared H100.", "rev-vdW-DF2 relaxation of a slab in our DFT code, 10 runs (139 to 141 atoms): 289 to 1,282 s each on 16 vCPUs (AMD EPYC, Intel Xeon).", "rev-vdW-DF2 single point on a slab in our DFT code, with a search for lower electronic states, 6 runs (139 to 141 atoms): 58 to 808 s each on 16 vCPUs (AMD EPYC).", "a search for a fragment's poses with the learned potential PET-MAD (101 atoms): 301 s on 16 vCPUs (Intel Xeon).", "a search for a fragment's poses among spectators with the learned potential PET-MAD (141 atoms): 852 s on 16 vCPUs (Intel Xeon).", "r²SCAN+rVV10 single point on a slab in our DFT code, with a search for lower electronic states, 4 runs (139 to 141 atoms): 314 to 445 s each on 16 vCPUs (AMD EPYC, Intel Xeon).", "optB88-vdW single point on a slab in our DFT code, with a search for lower electronic states, 4 runs (139 to 141 atoms): 73 to 106 s each on 16 vCPUs (AMD EPYC, Intel Xeon).", "RPBE single point on a slab in our DFT code, with a search for lower electronic states, 4 runs (139 to 141 atoms): 51 to 262 s each on 16 vCPUs (AMD EPYC, Intel Xeon).", "rev-vdW-DF2 force constants of an adsorbate by finite differences in our DFT code (141 atoms): 542 s on 16 vCPUs (Intel Xeon).", "rev-vdW-DF2 relaxation with a molecule's height held in our DFT code, with the learned potential PET-MAD choosing the steps, 2 runs (141 atoms): 337 to 477 s each on 16 vCPUs (Intel Xeon)."]}